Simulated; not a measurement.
{"formula": "CsH", "space_group": "Fm-3m", "property": "the elastic constants, and the bulk, shear and Young's moduli, in HSE06+D3", "method": {"name": "small strains in HSE06, starting from the crystal as relaxed in HSE06+D3", "program": "dft", "run_in": "HSE06+D3", "as_run": ["The DFT code strained the relaxed crystal in HSE06+D3. Its stresses are corrected for a coarse k-mesh by runs of r²SCAN+rVV10."], "in_general": "The crystal is relaxed in HSE06, with D3 dispersion if its ground state is in HSE06+D3 or has layers, chains or molecules, and strained slightly along each independent direction, in its magnetic order. Each cell's atoms are relaxed on a coarse k-mesh, and r²SCAN's change of stress on a fine one corrects for that, except in magnetic, correlated or nearly gapless insulators. The moduli are Hill's means at 0 K. The DFT code relaxes the crystal and each strained cell's atoms, and gives the stresses. Our own scripts combine them and fit the constants."}, "notes": ["The DFT code strained the relaxed crystal in HSE06+D3. Its stresses are corrected for a coarse k-mesh by runs of r²SCAN+rVV10."], "structure": {"cell": {"a": 6.206}, "sites": [["Cs", "4a", 0, 0, 0], ["H", "4b", 0.5, 0.5, 0.5]], "relaxed_in": "HSE06+D3", "starting_structure": "a measured one from the Crystallography Open Database"}, "values": {"bulk_modulus_in_HSE06+D3_in_GPa": 11, "shear_modulus_in_HSE06+D3_in_GPa": 8, "Young's_modulus_in_HSE06+D3_in_GPa": 19}, "notes_on_the_results": {"notes": ["Elastic constants in GPa (atoms relaxed under strains of about 1%): C₁₁ = 30.4, C₁₂ = 1.4, C₄₄ = 5.2.", "A polycrystal, by Hill's mean: bulk modulus 11.0 GPa, shear modulus 7.9 GPa, Young's modulus 19.2 GPa, Poisson's ratio 0.21.", "Held at the hybrid's lattice and not its own, and with its atoms relaxed, r²SCAN+rVV10 gives a bulk modulus of 12.2 GPa and a shear modulus of 7.2 GPa."]}, "run_times": {"this_calculation": ["r²SCAN+rVV10 relaxation in a fixed cell for the elastic constants, 3 runs (2 atoms, 7×7×7 k-mesh, 1 step): 3 to 8 s each on 4 vCPUs (AMD EPYC), summing to 15 s.", "HSE06+D3 relaxation in a fixed cell for the elastic constants, 2 runs (2 atoms, 5×5×5 k-mesh, 1 step): 9 to 10 s each on 16 vCPUs (AMD EPYC).", "r²SCAN+rVV10 single point for the elastic constants, 4 runs (2 atoms): from 2 s (5×5×5 k-mesh) to 4 s (7×7×7 k-mesh) on 4 vCPUs (AMD EPYC), summing to 12 s.", "Together these used 6.9 vCPU-minutes."]}}